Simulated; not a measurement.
{"formula": "In3SbTe2", "space_group": "Immm", "property": "electric field gradients and quadrupole couplings", "method": {"name": "r²SCAN+rVV10", "program": "dft", "known_error": "In our tests on 74 crystals, 83 quadrupole couplings of various elements lay typically 10% from the measured ones, and within 25% four times in five, though small ones can be far off."}, "notes": ["The gradients are for atoms at rest. Vzz is the tensor's principal value of largest size. A coupling is the size of eQVzz/h, for the isotope's tabulated quadrupole moment Q (Stone, IAEA, INDC(NDS)-0833, 2021). A site's number counts its element's sites in the structure's order.", "Spin–orbit coupling is left out, which can move the gradients at and beside In, Sb and Te. In our tests it moved some heavy elements' by next to nothing, and Bi's in Bi₂Se₃ by over half."], "caution": "Some of these results are doubtful; see the notes after them.", "structure": {"cell": {"a": 4.344, "b": 6.1, "c": 13.062}, "sites": [["In", "2a", 0, 0, 0], ["In", "4i", 0, 0, 0.3413], ["Sb", "2d", 0.5, 0, 0.5], ["Te", "4j", 0.5, 0, 0.1718]], "relaxed_in": "r²SCAN+rVV10", "starting_structure": "a calculated one from the Materials Project"}, "values": {"sites": {"In1": {"Vzz_1e21_V_per_m2": -7.96, "asymmetry": 0.06, "isotope": "115In", "quadrupole_coupling_size_MHz": 149, "highest_NQR_line_MHz": 24.8}, "In2": {"Vzz_1e21_V_per_m2": 3.2, "asymmetry": 0.54, "isotope": "115In", "quadrupole_coupling_size_MHz": 59.7, "highest_NQR_line_MHz": 9.71}, "Sb": {"Vzz_1e21_V_per_m2": -3.04, "asymmetry": 0.86, "Vzz_axis": "along a", "isotope": "121Sb", "quadrupole_coupling_size_MHz": 39.9, "highest_NQR_line_MHz": 10.8}, "Te": {"Vzz_1e21_V_per_m2": null}}}, "ground_state": {"method": "r²SCAN+rVV10", "program": "dft", "energy_above_hull_meV_per_atom": 43, "magnetic_order": "none"}, "notes_on_the_results": {"notes": ["In 10²¹ V/m², Vzz comes out as +0.84 (asymmetry 0.03) at Te. That isn't given as a value, since it changes much with the k-points.", "At Sb, a coarser mesh of k-points changes the gradient by 13%.", "By Löwdin's projections, Sb's p orbital along the axis of Vzz holds 1.16 electrons, and the two across it 1.15 each on average. These counts move charge from anions to cations, so they compare only between sites with like neighbours, and to about 0.03 electron. In our tests an imbalance of under 0.2 electron followed the gradient poorly.", "At In1 and In2, a coarser mesh of k-points may change the gradient by up to a quarter, or by 0.04 × 10²¹ V/m² where it is small.", "Where the asymmetry is near 1, Vzz's sign and axis say little.", "The remaining notes are on the crystal's structure and ground state.", "Learned potentials relaxed some other structures of this formula and put them higher, and DFT didn't calculate them, so one may still be lower."]}, "run_times": {"this_property": ["r²SCAN+rVV10 single point with electric field gradients, 2 runs (6 atoms): 8 s (1,125 k-points) and 16 s (2,560 k-points) on 16 vCPUs (AMD EPYC).", "r²SCAN+rVV10 single point (6 atoms, 540 k-points): 27 s on 4 vCPUs (AMD EPYC).", "Together these used 8.2 vCPU-minutes."]}}